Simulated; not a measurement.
{"formula": "UAt4", "space_group": "C2/m", "property": "relaxed structure and formation energy", "method": {"name": "r²SCAN+rVV10", "program": "dft", "known_error": "On compounds of Pa to Cm in our tests, with or without rVV10, it missed over 50 measured formation enthalpies by 0.07 to 0.08 eV per atom and 147 volumes by 2.2% on average. Its competing phases and elements may have used any of our builds. Put on one zero, their energies agreed within 0.13 meV per atom in nine of ten, but about one magnetic run in fifty ended in another state."}, "notes": ["DFT took every step of the relaxation. No distortion of lower symmetry was looked for, except any that an order of spins or orbitals brings, so the crystal may be unstable against one.", "The values with spin–orbit coupling rest on a further run, with no atom moved and the spins started along c. All the others leave it out. With Pa to Cm we haven't tested the coupling's effect on the formation energy against measurement, and it can differ much between functionals and between programs.", "The hull is built from a list of measured and predicted phases of these elements, in the same method. Most of those were relaxed by a learned potential and then loosely by DFT, which in a few left the potential's cell as it was.", "A label such as At1 counts that element's sites, in the structure's order.", "Nearly all the compounds of At from which the hull is built are copies of like elements' compounds, so a missing competing phase is likelier than usual.", "Spin–orbit coupling, left out unless a result names it, is strong in At. In our r²SCAN tests it raised four astatides' formation energies by 0.2 eV per At atom, lowered KAtF₄'s by as much, and narrowed the astatides' gaps by up to 0.9 eV.", "A partly filled 5f shell has several states in r²SCAN, and a calculation can end in one that is up to 0.1 eV per atom above the lowest, with another gap and another ranking of the magnetic orders.", "The moments on uranium are the spins alone, without the orbital moment, which opposes the spin and is usually as large or larger. The real moments on uranium, and their order, may be quite different, or they may vanish.", "Its gap is called direct or indirect in the zone of the magnetic cell, which is twice as large as the crystal's primitive cell and folds its bands.", "Its band edges weren't searched for again with spin–orbit coupling, so its gap with that may be too wide. Its two gaps alone don't show whether spin–orbit coupling has inverted the bands.", "With moments on an open 5f shell, the gap in r²SCAN+rVV10 was typically one to two thirds of HSE06's in our tests, both without spin–orbit coupling, which may narrow them.", "With spin–orbit coupling a gap in r²SCAN+rVV10 is usually too narrow, unless the bands are inverted, so it needn't be nearer the real one than the gap without.", "r²SCAN+rVV10 can choose the wrong magnetic order, or give one to a crystal that really has none."], "caution": "Some of these results are doubtful; see the notes after them.", "structure": {"cell": {"a": 12.252, "b": 9.779, "c": 7.802, "beta": 94.74}, "sites": [["U", "4i", 0.196, 0, 0.4385], ["At", "4i", 0.0608, 0, 0.7621], ["At", "4i", 0.3351, 0, 0.1416], ["At", "8j", 0.1322, 0.3079, 0.3333]], "relaxed_in": "r²SCAN+rVV10", "before_relaxation": {"source": "a guess, made by putting other elements into another crystal's structure, with its cell estimated from like compounds, by learned potentials and a fit to DFT's volumes", "space_group": "C2/m", "cell": {"a": 11.978, "b": 9.914, "c": 8.464, "beta": 95.89}, "sites": [["U", "4i", 0.1959, 0, 0.4456], ["At", "4i", 0.053, 0, 0.7412], ["At", "4i", 0.3209, 0, 0.1555], ["At", "8j", 0.1347, 0.3087, 0.3519]]}}, "values": {"formation_energy_eV_per_atom": -0.773, "energy_above_hull_meV_per_atom": 0, "band_gap_eV": 0.71, "gap_is_direct": true, "least_direct_gap_eV": 0.71, "density_g_per_cm3": 7.69, "volume_Å3_per_atom": 46.58, "magnetic_order": "antiferromagnetic", "kind_of_order_is_decided_in_this_method": true, "net_moment_μB_per_formula_unit": 0.0, "formation_energy_with_spin_orbit_eV_per_atom": -0.673, "band_gap_with_spin_orbit_eV": 0.43, "dimensions_of_bonding": 2, "is_polar": false, "nearest_neighbours_Å": {"U–At": 2.99}, "neighbours": {"U": "7 At at 2.99 to 3.40 Å [UAt₇ pentagonal bipyramid]", "At1": "2 U at 3.13 and 3.40 Å (99° apart)", "At2": "1 U at 2.99 Å", "At3": "2 U at 3.20 and 3.24 Å (106° apart)"}, "lowest_mixture_of_other_formulas": [{"formula": "UAt3", "space_group": "Cmcm", "share_of_atoms": 0.8, "formation_energy_eV_per_atom": -0.96, "structure_is_by_analogy": true}, {"formula": "At", "share_of_atoms": 0.2}], "energy_above_that_mixture_meV_per_atom": -5}, "notes_on_the_results": {"notes": ["The strongest bonds, judged by their lengths, form layers, and the shortest contact between those is At–At at 4.11 Å.", "The formation energy is relative to α-U and solid At₂ (a calculated form, as the solid has never been made).", "Another structure of this formula, one built by analogy with a form of UI₄, in space group C2/c, lies 1 meV per atom above the crystal, which counts as a tie, and its volume is about 2% larger.", "The relaxed crystal is itself among the listed phases, one built by analogy with a form of UBr₄.", "Astatine and uranium have no stable isotopes, so this crystal is radioactive.", "In its magnetic order, a distortion strains the crystal by up to 0.2% and shifts atoms by up to 0.04 Å, which is averaged out in the structure that is given."]}, "run_times": {"relaxation_and_ground_state": ["r²SCAN+rVV10 single point, 8 runs (10 atoms): from 77 s (32 k-points, light settings) to 5.9 min (32 k-points, spin-polarised, light settings) on 4 vCPUs (Intel Xeon), summing to 32 min.", "r²SCAN+rVV10 single point, 18 runs (spin-polarised): from 82 s (10 atoms, 75 k-points, light settings) to 24 min (20 atoms, 18 k-points, light settings) on 16 vCPUs (Intel Xeon), summing to 1.7 h.", "r²SCAN+rVV10 single point (20 atoms, 45 k-points, spin-polarised): 23 min on 32 vCPUs (AMD EPYC).", "r²SCAN+rVV10 relaxation, unconverged (10 atoms, 45 k-points, spin-polarised, 31 steps): 19 min on 16 vCPUs (Intel Xeon).", "r²SCAN+rVV10 relaxation, unconverged, 2 runs (20 atoms, 24 k-points, spin-polarised, 30 steps): 3.7 to 4.7 h each on 32 vCPUs (Intel Xeon).", "r²SCAN+rVV10 relaxation, 2 runs (10 atoms, spin-polarised, 2 steps): 2.8 min (45 k-points) and 3.7 min (90 k-points) on 16 vCPUs (Intel Xeon).", "r²SCAN+rVV10 relaxation, 2 runs (20 atoms, spin-polarised, 2 steps): 29 min (45 k-points) and 48 min (24 k-points) on 32 vCPUs (Intel Xeon).", "r²SCAN+rVV10 single point, with its SCF unconverged, 2 runs (20 atoms, spin-polarised): 14 min (18 k-points, light settings) and 21 min (45 k-points) on 16 vCPUs (Intel Xeon).", "r²SCAN+rVV10 relaxation, with its SCF unconverged, 5 runs (20 atoms, spin-polarised): from 10 min (24 k-points) to 19 min (45 k-points) on 16 vCPUs (Intel Xeon), summing to 69 min.", "r²SCAN+rVV10 relaxation, unfinished (20 atoms, 24 k-points, spin-polarised): 5.0 h on 32 vCPUs (Intel Xeon).", "r²SCAN+rVV10 single point with band energies, with its SCF unconverged, 2 runs (20 atoms, 45 k-points, spin-polarised): 15 min (bands at 107 k-points) and 16 min (bands at 31 k-points) on 16 vCPUs (Intel Xeon).", "r²SCAN+rVV10 single point with band energies, 3 runs (20 atoms, spin-polarised): from 21 min (18 k-points, bands at 13 k-points) to 26 min (45 k-points, bands at 107 k-points) on 16 vCPUs (Intel Xeon), summing to 69 min.", "r²SCAN+rVV10+SOC single point with band energies (20 atoms, 18 k-points, bands at 13 k-points): 1.8 h on 16 vCPUs (Intel Xeon).", "Together these used 603 vCPU-hours."]}}